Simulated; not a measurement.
{"formula": "LiHgN", "space_group": "F-43m", "property": "relaxed structure and formation energy", "method": {"name": "r²SCAN", "program": "our DFT code", "known_error": "On compounds other than oxides and halides in our tests, it missed measured formation enthalpies by 0.06 eV per atom and volumes by 1.6% on average. Its competing phases and elements may have used any of our builds. Put on one zero, their energies agreed within 0.13 meV per atom in nine of ten, but about one magnetic run in fifty ended in another state."}, "notes": ["A learned potential took the relaxation's first steps, and DFT finished it. No distortion of lower symmetry was looked for, except any that an order of spins or orbitals brings, so the crystal may be unstable against one.", "The values with spin–orbit coupling rest on a further run, with no atom moved. All the others leave it out. In our tests on six compounds, our DFT code and VASP differed by 0.01 eV per atom on average in the coupling's effect on the formation energy.", "The hull is built from a list of measured and predicted phases of these elements, in the same method. Most of those were relaxed by a learned potential and then loosely by DFT, which in a few left the potential's cell as it was.", "The formation energy is relative to bcc Li, solid Hg and N₂ molecules.", "Our list of phases has no other structure of this formula, so none was compared.", "Its two gaps alone don't show whether spin–orbit coupling has inverted the bands."], "caution": "Some of these results are doubtful; see the notes after them.", "structure": {"cell": {"a": 5.449}, "sites": [["Li", "4a", 0, 0, 0], ["Hg", "4b", 0.5, 0.5, 0.5], ["N", "4c", 0.25, 0.25, 0.25]], "relaxed_in": "r²SCAN", "before_relaxation": {"source": "a guess, made by putting other elements into a known structure and scaling its cell", "space_group": "F-43m", "cell": {"a": 5.329}, "sites": [["Li", "4a", 0, 0, 0], ["Hg", "4b", 0.5, 0.5, 0.5], ["N", "4c", 0.25, 0.25, 0.25]]}}, "values": {"formation_energy_eV_per_atom": 0.335, "energy_above_hull_meV_per_atom": 615, "cohesive_energy_eV_per_atom": 1.94, "band_gap_eV": 0.0, "states_at_fermi_level_per_eV_per_atom": 0.05, "unenhanced_sommerfeld_coefficient_mJ_per_K2_per_mol_of_atoms": 0.11, "density_g_per_cm3": 9.1, "volume_Å3_per_atom": 13.48, "magnetic_order": "none", "formation_energy_with_spin_orbit_eV_per_atom": 0.32, "band_gap_with_spin_orbit_eV": 0.12, "dimensions_of_bonding": 3, "is_polar": false, "nearest_neighbours_Å": {"Hg–N": 2.36, "Li–N": 2.36}, "neighbours": {"Li": "4 N at 2.36 Å and 6 Hg at 2.72 Å [LiN₄ tetrahedron]", "Hg": "4 N at 2.36 Å and 6 Li at 2.72 Å [HgN₄ tetrahedron]", "N": "4 Li at 2.36 Å and 4 Hg at 2.36 Å [NLi₄Hg₄ cube]"}, "shortest_distances_of_other_pairs_Å": {"Li–Li": 3.85, "Hg–Hg": 3.85}, "lowest_mixture_of_other_formulas": [{"formula": "LiHg2", "space_group": "I4/mmm", "share_of_atoms": 0.5, "formation_energy_eV_per_atom": -0.28, "structure_is_from": "OQMD"}, {"formula": "LiN2", "space_group": "P6_3/mmc", "share_of_atoms": 0.5, "formation_energy_eV_per_atom": -0.28, "structure_is_from": "our own calculations"}], "energy_above_that_mixture_meV_per_atom": 615}, "notes_on_the_results": {"notes": ["The states at the Fermi level are averaged over about 0.1 eV. Its bands overlap so little that this average may be what gives it most of them, so they and the Sommerfeld coefficient are only rough.", "Through its 4 N, Li shares edges with 6 Hg, and corners with 12 Li (Li–N–Li 109°) and 4 Hg. Through its 4 N, Hg shares edges with 6 Li, and corners with 4 Li and 12 Hg (Hg–N–Hg 109°).", "No lower state came from starting with parallel spins.", "Any gap is under 0.05 eV, as the valence and conduction bands touch or nearly do. They are at most 0.01 eV apart.", "Its bands, in r²SCAN, touch or overlap only slightly, and that functional can close a real gap."]}, "run_times": {"relaxation_and_ground_state": ["The learned potential PET-MAD, first guess at the structure, which DFT may not use (3 atoms): 12 s on 4 vCPUs (AMD EPYC).", "Our DFT code, r²SCAN single point, 4 runs (3 atoms): from 4 s (9×9×9 k-mesh, light settings) to 5 s (9×9×9 k-mesh, spin-polarised, light settings) on 4 vCPUs, summing to 19 s.", "Our DFT code, r²SCAN relaxation, 2 runs (3 atoms): 6 s (1,024 k-points, 4 steps) and 8 s (17×17×17 k-mesh, 2 steps) on 4 vCPUs.", "Our DFT code, r²SCAN single point with band energies, 3 runs (3 atoms, 10×10×10 k-mesh): from 7 s (bands at 177 k-points) to 9 s (bands at 515 k-points) on 4 vCPUs (Intel Xeon), summing to 23 s.", "Our DFT code, r²SCAN single point with density of states (3 atoms, 15×15×15 k-mesh): 9 s on 4 vCPUs (Intel Xeon).", "Our DFT code, r²SCAN+SOC single point with density of states (3 atoms, 15×15×15 k-mesh): 36 s on 4 vCPUs (Intel Xeon).", "Our DFT code, r²SCAN+SOC single point with band energies, 2 runs (3 atoms, 15×15×15 k-mesh): 16 s (bands at 9 k-points) and 17 s (with a search for the band edges over many further k-points) on 4 vCPUs (Intel Xeon).", "Together these used 9.7 vCPU-minutes."]}}